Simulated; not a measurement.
{"series": "Fluorite oxides with 1 Ca on cation sites and 1 anion vacancy, in a cell of 32 formula units, as a (111) film at +2% strain", "what_changes": "the host", "about": "These values are gathered from the members' own records, and the series may have further members that aren't given here. A pair of members is compared in the methods that have both. The methods disagree on it if two put it in opposite orders, each by more than any stated margin, and it's otherwise too close to tell if one is within that margin. Signs are counted likewise. A percentage is null where the mean size is within the margin. Agreement between methods doesn't show that they're right.", "quantities": [{"quantity": "the monoclinic (P2₁/c) phase's energy over that of the polar phase in the film's named orientation, in meV per formula unit"}, {"quantity": "the tetragonal (P4₂/nmc) phase's energy over that of the polar phase in the film's named orientation, in meV per formula unit"}, {"quantity": "the best-oriented polar phase's energy over that of the polar phase in the film's named orientation, in meV per formula unit"}, {"quantity": "the polar phase's gap, in eV", "methods_and_checks": ["DFT, from structures that the learned potential PET-MAD proposed. Each semilocal functional has its own relaxations, and any other method is a single point on those of r²SCAN+rVV10. A film is a bulk cell, strained from its own composition's stress-free polar phase. The gap counts a defect's level. The nearest checks against measurements follow. The HSE06 gap, against a film of Hf0.5Zr0.5O2: 6% too high on 1 value (mark 10%). This met our marks."], "members": [{"member": "Hf0.5Zr0.5O2"}, {"member": "HfO2"}, {"member": "ZrO2"}], "agreement": {"margin": 0.03, "all methods": {"on_each_member's_sign": {"agree": 3, "disagree": 0}, "on_each_pair's_order": {"agree": 3, "disagree": 0}}}}, {"quantity": "the barrier to uniform reversal by the tetragonal structure, in meV per formula unit"}, {"quantity": "the barrier to uniform reversal across the cation planes, in meV per formula unit"}, {"quantity": "the barrier on the lowest free path found, in meV per formula unit"}, {"quantity": "the polarisation that reverses by the tetragonal structure, in μC/cm²", "methods_and_checks": ["DFT, from structures that the learned potential PET-MAD proposed. Each semilocal functional has its own relaxations, and any other method is a single point on those of r²SCAN+rVV10. A film is a bulk cell, strained from its own composition's stress-free polar phase. The nearest checks against measurements follow, for r²SCAN+rVV10. The polarisation by the tetragonal route, against spontaneous ones inferred from Y-doped HfO2 films: 12% off on 3 values (mark 20%). This met our marks. That polarisation, against √3 times the remanent one of (111) HfO2 films with Ce, Y or Zr: 2.1 times as large on 5 values (mark 20%); the changes are 46% off; 2 of 2 go the right way. This missed our marks. A remanent value counts only the part of a film that is polar and switches."], "members": [{"member": "Hf0.5Zr0.5O2"}, {"member": "HfO2"}, {"member": "ZrO2"}], "agreement": {"margin": 0.3, "all methods": {"on_each_member's_sign": {"agree": 3, "disagree": 0}, "on_each_pair's_order": {"agree": 3, "disagree": 0}}}}, {"quantity": "the polarisation that reverses across the cation planes, in μC/cm²", "methods_and_checks": ["DFT, from structures that the learned potential PET-MAD proposed. Each semilocal functional has its own relaxations, and any other method is a single point on those of r²SCAN+rVV10. A film is a bulk cell, strained from its own composition's stress-free polar phase. The nearest checks against measurements follow, for r²SCAN+rVV10. The polarisation by the tetragonal route, against spontaneous ones inferred from Y-doped HfO2 films: 12% off on 3 values (mark 20%). This met our marks. That polarisation, against √3 times the remanent one of (111) HfO2 films with Ce, Y or Zr: 2.1 times as large on 5 values (mark 20%); the changes are 46% off; 2 of 2 go the right way. This missed our marks. A remanent value counts only the part of a film that is polar and switches."], "members": [{"member": "Hf0.5Zr0.5O2"}, {"member": "HfO2"}, {"member": "ZrO2"}], "agreement": {"margin": 0.3, "all methods": {"on_each_member's_sign": {"agree": 3, "disagree": 0}, "on_each_pair's_order": {"agree": 0, "disagree": 0, "too_close_to_tell": 3}}}}]}